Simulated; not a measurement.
{"formula": "Ca2NiNb2O8", "space_group": "C2/c", "property": "effective masses", "method": {"name": "r²SCAN+U without spin–orbit coupling or phonons, as the bare bands' conductivity masses, averaged over each edge's carriers at 300 K", "program": "The DFT code and BoltzTraP2 26.3.1"}, "notes": ["A carrier's mass is the harmonic mean over directions.", "The distance to the next band is the least at one k-point, among the states within 0.1 eV of the edge.", "A density-of-states mass is that of one band with both spins which would hold as many carriers.", "The moments are held in their order, which a real crystal may have lost at 300 K. Another order, even of nearly the same energy, can halve or double a heavy mass.", "Values are capped at 50 mₑ. A heavier mass is only rough, and the interpolation's noise can make it far too light.", "These masses can depend strongly on the U, and with the same U two codes differed by a quarter in one of our tests. Real carriers in such a crystal may hop as small polarons, which are left out.", "Coordinates of k are in the reciprocal axes of the conventional cell.", "The remaining notes are on the crystal's structure and ground state.", "In our tests on oxides of divalent Mn or Ni, the gap in r²SCAN with a U was mostly too narrow, by up to 1.8 eV.", "r²SCAN+U can choose the wrong magnetic order, or give one to a crystal that really has none."], "caution": "Some of these results are doubtful; see the notes after them.", "values": {"electron_mass_mₑ": 5.7, "electron_masses_by_direction_mₑ": {"along c": 2.8, "along b": 7.0, "normal to the bc plane": "over 50"}, "electron_density_of_states_mass_mₑ": 5.0, "effective_density_of_conduction_states_at_300_K_per_cm3": 2.8e+20, "conduction_bottom_at": "Γ", "distance_to_the_next_conduction_band_of_its_spin_eV": 0.0, "distance_to_the_conduction_bottom_of_the_other_spin_eV": 0.28, "hole_mass_mₑ": 4.5, "hole_masses_by_direction_mₑ": {"at 8° from the normal to the ab plane": 2.2, "at 8° from a": 6.4, "along b": 15}, "hole_density_of_states_mass_mₑ": 4.0, "effective_density_of_valence_states_at_300_K_per_cm3": 2e+20, "valence_top_at": "near k = (0.45, 0, −0.34)", "distance_to_the_next_valence_band_of_its_spin_eV": 0.0, "distance_to_the_valence_top_of_the_other_spin_eV": 0.27}, "structure": {"cell": {"a": 18.664, "b": 6.181, "c": 5.432, "beta": 91.01}, "sites": [["Ca", "8f", 0.2073, 0.193, 0.2443], ["Ni", "4e", 0, 0.1348, 0.25], ["Nb", "8f", 0.1091, 0.3421, 0.7622], ["O", "8f", 0.0556, 0.1409, 0.5847], ["O", "8f", 0.0684, 0.3695, 0.0996], ["O", "8f", 0.1818, 0.4451, 0.5199], ["O", "8f", 0.1826, 0.1439, 0.8466]], "relaxed_in": "r²SCAN+U (U = 2.4 eV on Ni)", "starting_structure": "a calculated one from the Materials Project"}, "ground_state": {"method": "r²SCAN+U", "program": "dft", "energy_above_hull_meV_per_atom": 114, "magnetic_order": "ferromagnetic", "kind_of_order_is_decided_in_this_method": false}, "notes_on_the_results": {"notes": ["Electrons, whose edge lies at Γ: 2.77 mₑ along c, 6.98 along b and 54 normal to the bc plane, with a harmonic mean of 5.74. Their density-of-states mass, that of one band with both spins which would hold as many carriers as all their valleys do, is 4.99 mₑ. At the edge's own wavevector, the next band of its spin lies 0.31 eV higher. Among the states within 0.1 eV of the edge, that vertical distance falls to zero. The other spin's edge lies about 0.28 eV higher.", "A check of the slopes at some points suggests that the interpolation makes the electrons about 12% too heavy.", "The remaining notes are on the crystal's structure and ground state.", "The magnetic order is undecided, since the lowest states are too close to rank with confidence.", "The gap depends on the order: in r²SCAN+U and on the same k-points, another state, with opposed spins and no net moment, has a gap that is 0.10 eV wider."], "on_the_method": {"known_error": "We have no test on magnets or on bands as narrow as its electrons' and holes', whose masses depend strongly on the functional and the U, and whose real carriers often hop as small polarons."}}, "run_times": {"this_property": ["r²SCAN+U single point with band energies, 6 runs (26 atoms, 120 k-points, spin-polarised): from 29 s (bands at 14 k-points) to 1.7 min (bands at 320 k-points) on 16 vCPUs (AMD EPYC), summing to 6.2 min.", "BoltzTraP2, band interpolation and Boltzmann transport (26 atoms, 19 bands, 584 irreducible k-points): 43 s on 4 vCPUs (AMD EPYC).", "Together these used 1.7 vCPU-hours."]}}